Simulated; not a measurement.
{"material": "amorphous W₅₈Al₂₁Zr₂₁", "nominal_atomic_percent": {"Al": 21.0, "W": 58.0, "Zr": 21.0}, "how_its_cells_were_made": "The learned potential PET-MAD-S 1.6 cooled 6 melts of about 100 atoms (starting temperature 3100 to 3300 K) at 34 to 36 K/ps, with its pressure corrected to DFT's, to 45% of their starting temperature, and then to 300 K in a few ps. VASP, in r²SCAN at one k-point, without spin, then relaxed each glass's atoms and volume at 0 K. So fast a quench leaves more disorder than a real glass has, and the composition may really crystallise or unmix.", "cell": "Number 1 of 6. One cell's values scatter about the glass's.", "atoms_in_the_cell": {"Al": 20, "W": 56, "Zr": 20}, "structure": {"method": "A learned potential's quench, relaxed in r²SCAN by VASP.", "cubic_cell_side_angstrom": 11.897, "positions_angstrom": {"Al": [[1.02, 9.11, 4.18], [7.16, 7.83, 10.33], [7.06, 1.87, 6.6], [6.15, 8.55, 0.84], [2.5, 6.02, 2.6], [11.75, 4.61, 9.99], [6.62, 4.99, 3.49], [1.15, 9.54, 1.45], [7.37, 11.71, 10.77], [10.79, 11.22, 1.84], [1.84, 4.03, 6.16], [5.76, 3.66, 11.49], [10.76, 7.07, 10.26], [8.89, 3.51, 2.09], [3.79, 5.34, 11.13], [2.49, 1.82, 0.85], [3.08, 10.56, 8.02], [5.05, 5.07, 8.92], [3.4, 9.59, 2.79], [10.06, 4.9, 0.22]], "W": [[11.38, 4.33, 2.67], [4.96, 9.05, 6.71], [9.09, 7.73, 8.19], [0.73, 10.72, 6.46], [3.73, 2.73, 10.17], [0.86, 2.18, 10.46], [10.47, 8.74, 2.8], [6.44, 4.66, 6.45], [8.26, 8.5, 5.52], [6.04, 7.04, 5.18], [11.68, 8.83, 8.49], [9.26, 9.87, 9.84], [9.12, 3.49, 7.26], [5.2, 1.06, 11.84], [1.82, 8.29, 6.83], [2.43, 1.41, 7.83], [3.4, 7.73, 4.7], [6.51, 2.44, 2.03], [11.21, 2.11, 0.9], [3.12, 1.92, 5.0], [8.62, 0.56, 8.52], [9.78, 10.26, 7.25], [8.59, 10.66, 3.32], [10.08, 0.22, 11.15], [7.0, 9.75, 8.37], [6.55, 7.04, 7.78], [0.05, 2.8, 7.83], [7.46, 11.14, 6.21], [8.39, 3.39, 4.73], [5.05, 7.01, 2.76], [3.07, 10.61, 5.26], [8.62, 9.98, 0.65], [10.11, 2.56, 9.54], [5.58, 2.81, 4.55], [2.25, 4.23, 8.79], [4.27, 7.8, 8.94], [7.25, 0.8, 4.1], [4.99, 0.31, 5.9], [7.7, 8.05, 2.82], [3.3, 11.1, 0.68], [10.7, 10.79, 4.73], [11.11, 9.5, 11.6], [8.54, 0.75, 1.49], [11.08, 3.79, 5.44], [1.56, 3.3, 3.43], [10.95, 8.26, 5.85], [0.62, 1.38, 5.65], [4.4, 3.08, 7.18], [3.94, 4.93, 4.63], [9.83, 1.14, 6.31], [3.61, 6.18, 6.95], [2.87, 0.26, 10.25], [6.36, 11.2, 1.53], [0.76, 11.76, 0.02], [9.1, 7.49, 0.41], [8.86, 6.03, 6.24]], "Zr": [[1.43, 4.41, 0.39], [11.56, 5.88, 7.51], [11.82, 11.8, 8.91], [5.8, 9.85, 4.11], [1.34, 0.09, 3.16], [1.69, 6.82, 9.7], [5.05, 10.03, 10.58], [3.44, 7.75, 0.53], [1.86, 9.51, 10.44], [7.06, 5.68, 0.78], [8.49, 5.31, 9.51], [4.29, 4.02, 1.91], [5.39, 0.44, 8.65], [8.29, 2.59, 11.46], [0.05, 6.95, 1.11], [4.38, 0.62, 2.94], [10.48, 1.55, 3.6], [0.64, 6.25, 4.6], [9.46, 6.12, 3.35], [6.82, 2.93, 9.06]]}}, "density": {"method": "The volume that VASP's r²SCAN gave after the learned potential's quench.", "known_error": "Against 31 measured amorphous metals it was 3% high on average, and its root-mean-square error in a change was 9%.", "g_per_cm3": 12.5}, "resistivity": {"method": "Calculated by the Kubo–Greenwood formula, in r²SCAN without spin, by our plane-wave PAW DFT code, at 500 eV on a shifted 3×3×3 mesh. The formula's delta function is broadened to a half-width of 0.1 eV at 1/e of its height. The conductivity is averaged over the axes. The structure is VASP's relaxed one, with no thermal motion, so the temperature enters only by the Fermi function. Spin–orbit coupling, localisation beyond the cell, and a real sample's impurities, voids and surfaces are left out.", "known_error": "It narrowly missed our bar on 93 measured amorphous metals with under 40% of Mn, Fe and Co. It was about 10% low on average, and the root-mean-square error of the logarithm was 26% (32% among films), against 53% for one constant. By a split made afterwards, the 71 that are based on transition metals give 21% against 28%, with 83% of clearly different pairs in the right order, where our bar is 85%. All ten that measure over 300 µΩ cm came out at 0.4 to 0.7 of that. Only one of the 93 held nitrogen, and none was a boride or phosphide of an early transition metal.", "cautions": ["Some of these results are doubtful; see the notes after them."], "at_300_k_microohm_cm": 174.0, "at_other_broadenings_microohm_cm": {"0.05 eV": 184.0, "0.2 eV": 159.0, "0.4 eV": 151.0}, "notes_on_the_results": {"cautions": ["In this cell, the program found no broadening at which the conductivity is level at 300 K.", "Among the checked alloys that were calculated at 100 to 200 µΩ cm, one constant did as well as this method (22%), so a small difference from another such alloy may not be real."]}}, "density_of_states": {"method": "Our sums over the same levels, in r²SCAN without spin, by our plane-wave PAW DFT code, each broadened by exp(−x²/s²) with s = 0.15 eV, and counting both spins.", "known_error": "It wasn't checked against measurements. A measured Sommerfeld coefficient is larger than the bare one, by the electrons' coupling to vibrations and spins.", "at_the_fermi_level_per_ev_and_atom": 0.64}, "run_times": ["r²SCAN ground state and Kubo–Greenwood sums in our DFT code (96 atoms): 241 s on 16 vCPUs (AMD EPYC)."]}